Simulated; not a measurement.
{"formula": "Fe2Sn13", "space_group": "P-1", "property": "Mössbauer parameters", "of": {"nucleus": "119Sn"}, "method": {"name": "r²SCAN", "program": "dft", "known_error": "In our tests its isomer shifts missed 27 measured ones by 0.12 mm/s on average, and its splittings were typically a quarter off, and too large for tin(II)."}, "notes": ["The parameters are for atoms at rest. Velocities are for the γ ray of 23.87 keV. The splitting has the sign of eQVzz, for the excited level's tabulated quadrupole moment Q of −132 mb (Stone, IAEA, INDC(NDS)-0833, 2021). A site's number counts its element's sites in the structure's order.", "The hyperfine field rests on the calculated magnetic order, leaves out its orbital and dipolar parts, and isn't given as a value. At Sb in Pd₂MnSb it was 15% too large (Phys. Rev. C 13, OSTI 7362589).", "The isomer shift is against CaSnO₃ or SnO₂, from the density at the nucleus by a straight line that is fitted to the measured shifts of 27 sites. How well it ranks similar crystals hasn't been tested.", "Spin–orbit coupling is left out, which can move the gradients at and beside Sn. In our tests it moved some heavy elements' by next to nothing, and Bi's in Bi₂Se₃ by over half.", "The gradients are those of the magnetic state, whose order, uneven filling of the orbitals or slight distortion can give a site a gradient or an asymmetry that the structure's symmetry forbids.", "Where the asymmetry is near 1, the signs and Vzz's axis say little.", "The remaining notes are on the crystal's structure and ground state.", "r²SCAN puts the magnetic metals Cr, Fe and Co too low in energy beside many of their compounds, so one that has been made can seem unstable, most of all where that element is among its competing phases. r²SCAN puts grey tin, the reference for Sn, about 0.1 eV per atom too far below white tin, the metal (against the real difference in Mehl et al., arXiv:2010.07168). So a metal's formation energy can be about 0.1 eV too high for each Sn atom, as our fit to measured intermetallics also finds, with a wide scatter. That changes its energy above the hull only where elemental Sn is a competing phase.", "r²SCAN can give a metal moments that are too large, or that the real one lacks, and can choose the wrong order."], "caution": "The crystal's structure or ground state is in some doubt; see the notes after the results.", "values": {"sites": {"Sn1": {"isomer_shift_mm_per_s": 2.48, "quadrupole_splitting_mm_per_s": 3.32, "Vzz_1e21_V_per_m2": -39.8, "asymmetry": 0.17, "Vzz_axis": "towards a neighbouring Fe", "contact_hyperfine_field_T": null}, "Sn2": {"isomer_shift_mm_per_s": 2.6, "quadrupole_splitting_mm_per_s": 1.69, "Vzz_1e21_V_per_m2": -19.6, "asymmetry": 0.5, "Vzz_axis": "towards a neighbouring Fe", "contact_hyperfine_field_T": null}, "Sn3": {"isomer_shift_mm_per_s": 2.35, "quadrupole_splitting_mm_per_s": 1.47, "Vzz_1e21_V_per_m2": -15.5, "asymmetry": 0.96, "Vzz_axis": "at 15° to its shortest bond (to Fe)", "contact_hyperfine_field_T": null}, "Sn4": {"isomer_shift_mm_per_s": 2.18, "quadrupole_splitting_mm_per_s": 0.73, "Vzz_1e21_V_per_m2": -8.35, "asymmetry": 0.6, "Vzz_axis": "at 19° to its shortest bond (to Fe)", "contact_hyperfine_field_T": null}, "Sn5": {"isomer_shift_mm_per_s": 2.21, "quadrupole_splitting_mm_per_s": 1.44, "Vzz_1e21_V_per_m2": 15.1, "asymmetry": 1.0, "contact_hyperfine_field_T": null}, "Sn6": {"isomer_shift_mm_per_s": 2.54, "quadrupole_splitting_mm_per_s": -0.66, "Vzz_1e21_V_per_m2": 7.74, "asymmetry": 0.42, "Vzz_axis": "towards a neighbouring Sn", "contact_hyperfine_field_T": null}, "Sn7": {"isomer_shift_mm_per_s": 2.23, "quadrupole_splitting_mm_per_s": 1.26, "Vzz_1e21_V_per_m2": -15.1, "asymmetry": 0.19, "Vzz_axis": "towards a neighbouring Fe", "contact_hyperfine_field_T": null}}, "mean_isomer_shift_mm_per_s": 2.36}, "structure": {"cell": {"a": 6.898, "b": 7.206, "c": 8.834, "alpha": 84.8, "beta": 113.57, "gamma": 93.16}, "sites": [["Fe", "2i", 0.0492, 0.1044, 0.271], ["Sn", "1a", 0, 0, 0], ["Sn", "2i", 0.0199, 0.5423, 0.8348], ["Sn", "2i", 0.1113, 0.1833, 0.5704], ["Sn", "2i", 0.2587, 0.7804, 0.3492], ["Sn", "2i", 0.3602, 0.873, 0.8792], ["Sn", "2i", 0.5213, 0.6161, 0.1911], ["Sn", "2i", 0.4169, 0.2384, 0.3127]], "relaxed_in": "r²SCAN", "starting_structure": "a calculated one from the Alexandria database"}, "ground_state": {"method": "r²SCAN", "program": "dft", "energy_above_hull_meV_per_atom": 204, "magnetic_order": "antiferromagnetic"}, "notes_on_the_results": {"notes": ["At Sn1 the calculation gives a contact hyperfine field of zero.", "At Sn2 the calculation gives a contact hyperfine field of size 1.2 T.", "At Sn3 the calculation gives a contact hyperfine field of size 6.2 T.", "At Sn4 the calculation gives a contact hyperfine field of size 3.5 T.", "At Sn5 the asymmetry is so near 1 that the quadrupole splitting and Vzz have no sign.", "At Sn5 the calculation gives a contact hyperfine field of size 5.1 T.", "At Sn6 the calculation gives a contact hyperfine field of size 6.7 T.", "At Sn7 the calculation gives a contact hyperfine field of size 15.9 T.", "By Löwdin's projections, Sn1's valence shell holds 1.60 s and 2.41 p electrons, of which the p orbital along the axis of Vzz holds 1.03 electrons, and the two across it 0.69 each on average; Sn2's valence shell holds 1.62 s and 2.39 p electrons, of which the p orbital along the axis of Vzz holds 0.92 electrons, and the two across it 0.74 each on average; Sn3's valence shell holds 1.55 s and 2.51 p electrons, of which the p orbital along the axis of Vzz holds 0.94 electrons, and the two across it 0.78 each on average. These counts move charge from anions to cations, so they compare only between sites with like neighbours, and to about 0.03 electron. In our tests such counts followed large changes of a gradient, but not always those of about 10%. In a few test crystals an s electron was worth about +3.6 mm/s of shift, and a p electron −0.4.", "The remaining notes are on the crystal's structure and ground state.", "The crystal's relaxation moved far from the starting structure."]}, "run_times": {"this_property": ["r²SCAN single point with electric field gradients, 2 runs (30 atoms, spin-polarised): 2.6 min (72 k-points) and 6.2 min (140 k-points) on 16 vCPUs (AMD EPYC).", "r²SCAN single point (30 atoms, 140 k-points, spin-polarised): 9.4 min on 16 vCPUs (AMD EPYC).", "Together these used 4.9 vCPU-hours."]}}